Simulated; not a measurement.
{"formula": "WMoSe2S2", "space_group": "P-3m1", "property": "effective masses", "method": {"name": "r²SCAN+rVV10 without spin–orbit coupling or phonons, as the bare bands' conductivity masses, averaged over each edge's carriers at 300 K", "program": "The DFT code and BoltzTraP2 26.3.1", "known_error": "In our tests against HSE06 with spin–orbit coupling, r²SCAN's mean masses were 8% off for the electrons of 12 semiconductors and 13% off for the holes of nine, which were mostly too light."}, "notes": ["A carrier's mass is the harmonic mean over directions.", "The distance to the next band is the least at one k-point, among the states within 0.1 eV of the edge.", "Spin–orbit coupling on its heavy atoms can change the masses markedly.", "Values are capped at 50 mₑ. A heavier mass is only rough, and the interpolation's noise can make it far too light."], "caution": "The crystal's structure or ground state is in some doubt; see the notes after the results.", "structure": {"cell": {"a": 3.232, "c": 25.626}, "sites": [["W", "2d", "1/3", "2/3", 0.1209], ["Mo", "2d", "1/3", "2/3", 0.6291], ["Se", "2d", "1/3", "2/3", 0.3052], ["Se", "2d", "1/3", "2/3", 0.4366], ["S", "2d", "1/3", "2/3", 0.8189], ["S", "2d", "1/3", "2/3", 0.9393]], "relaxed_in": "r²SCAN+rVV10", "starting_structure": "a calculated one from the Alexandria database"}, "values": {"electron_mass_mₑ": 0.44, "electron_masses_by_direction_mₑ": {"in the ab plane": 0.29, "along c": "over 50"}, "electron_density_of_states_mass_mₑ": 1.5, "effective_density_of_conduction_states_at_300_K_per_cm3": 4.8e+19, "conduction_bottom_at": "K", "distance_to_the_next_conduction_band_eV": 0.0, "hole_mass_mₑ": 0.89, "hole_masses_by_direction_mₑ": {"in the ab plane": 0.63, "along c": 5.1}, "hole_density_of_states_mass_mₑ": 0.83, "effective_density_of_valence_states_at_300_K_per_cm3": 1.9e+19, "valence_top_at": "Γ", "distance_to_the_next_valence_band_eV": 0.1}, "ground_state": {"method": "r²SCAN+rVV10", "program": "dft", "energy_above_hull_meV_per_atom": 13, "magnetic_order": "none"}, "notes_on_the_results": {"notes": ["Electrons, whose edge lies at K: 0.29 mₑ in the ab plane and over 190 along c, with a harmonic mean of 0.44. Their density-of-states mass, with all bands and valleys, is 1.55 mₑ. Two bands meet at the edge.", "The remaining notes are on the crystal's structure and ground state.", "The crystal's relaxation began in space group P3m1 with 12 atoms in the primitive cell, and ended within 0.03 Å of the higher symmetry of space group P-3m1.", "At its size, the gap in r²SCAN+rVV10 is typically 20 to 40% too narrow, by our tests, and can be under half the real one."]}, "run_times": {"this_property": ["r²SCAN+rVV10 single point with band energies, 5 runs (12 atoms, 144 k-points): from 7 s (bands at 42 k-points) to 21 s (bands at 320 k-points) on 16 vCPUs (AMD EPYC), summing to 78 s.", "r²SCAN+rVV10 single point with band energies, 2 runs (12 atoms, 144 k-points): 12 s (bands at 6 k-points) and 14 s (bands at 1 k-point) on 4 vCPUs (AMD EPYC).", "BoltzTraP2, band interpolation and Boltzmann transport (12 atoms, 5 bands, 368 irreducible k-points): 31 s on 4 vCPUs (Intel Xeon).", "Together these used 25 vCPU-minutes."]}}